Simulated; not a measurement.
{"formula": "La2Fe3IrGe4", "space_group": "P-4m2", "property": "magnetic ground state among collinear orders", "method": {"name": "r²SCAN", "program": "dft", "known_error": "On metals of V to Ni other than oxides and halides in our tests, it told rightly whether a magnet has a net moment or is an antiferromagnet in 82 of 96, made strong magnets' net moments 14% too large on average, and gave moments to 13 of 22 that have no magnetic order. Its competing phases and elements may have used any of our builds. Put on one zero, their energies agreed within 0.13 meV per atom in nine of ten, but about one magnetic run in fifty ended in another state."}, "notes": ["The moments are spins alone, and a site's is that within a sphere whose radius is about 0.4 of its atom's shortest bond.", "A label such as Fe1 counts that element's sites, in the structure's order.", "The values with spin–orbit coupling rest on a further run, with no atom moved and the spins started along c. All the others leave it out.", "r²SCAN puts the magnetic metals Cr, Fe and Co too low in energy beside many of their compounds, so one that has been made can seem unstable, most of all where that element is among its competing phases.", "Plain r²SCAN's moments in the antiferromagnetic metals that we tested were about right where the measured ones are large, but 1 to 2 μB too high where those are about 2 μB or less. Plain r²SCAN also gives moments, small or large, to many metals that have no magnetic order."], "caution": "Some of these results are doubtful; see the notes after them.", "values": {"magnetic_order": "antiferromagnetic", "kind_of_order_is_decided_in_this_method": true, "net_moment_μB_per_formula_unit": 0.0, "site_moments_μB": {"Fe1": [2.77, -2.77], "Fe2": [2.69, -2.69], "Fe3": [2.88, -2.88], "Ir": [0.04, -0.04]}, "with_spin_orbit": {"sizes_of_spin_moments_μB": {"Fe": {"from": 2.69, "to": 2.86}}}, "without_it_on_the_same_k_points": {"sizes_of_spin_moments_μB": {"Fe": {"from": 2.69, "to": 2.87}}}, "list_of_orders": [{"order": "the ground state's order (spins opposed in half of the Fe1–Fe2 pairs at 2.91 Å and all of the Fe2–Fe3 pairs at 5.44 Å)", "energy_meV_per_magnetic_atom": -7.6}, {"order": "parallel spins", "energy_meV_per_magnetic_atom": 0}, {"order": "spins opposed in half of the Fe1–Fe2 pairs at 2.91 Å and half of the Fe2–Fe3 pairs at 5.44 Å", "energy_meV_per_magnetic_atom": 6.2}, {"order": "spins opposed in all of the Fe1–Fe2 pairs at 2.91 Å and none of the Fe2–Fe3 pairs at 5.44 Å", "energy_meV_per_magnetic_atom": 87}]}, "structure": {"cell": {"a": 4.17, "c": 10.639}, "sites": [["La", "2g", 0, 0.5, 0.2478], ["Fe", "1a", 0, 0, 0], ["Fe", "1b", 0.5, 0.5, 0], ["Fe", "1c", 0.5, 0.5, 0.5], ["Ir", "1d", 0, 0, 0.5], ["Ge", "2g", 0, 0.5, 0.6243], ["Ge", "2g", 0, 0.5, 0.8783]], "relaxed_in": "r²SCAN", "starting_structure": "a calculated one, made by putting other elements into a structure from the Materials Project or the Crystallography Open Database and relaxing it with the learned potential PET-OMat"}, "ground_state": {"method": "r²SCAN", "program": "dft", "energy_above_hull_meV_per_atom": 64}, "notes_on_the_results": {"notes": ["By their coarse meshes of k-points, the list's energies can be several meV off.", "Spins are opposed in half of the Fe1–Fe2 pairs at 2.95 Å and in all of the Fe1–Fe1 pairs at 4.17 Å. The spins form alternating (112) layers, 2.6 Å apart.", "This is the lowest state found from 15 collinear starts. The list's distances and energies, per Fe, are from rougher runs with fewer k-points, on the structure relaxed from parallel spins. With the two compared states relaxed and with the full k-points, this state lies 35 meV per Fe below parallel spins. The list leaves out further states, from +12.1 up.", "In its magnetic order, a distortion strains the crystal by up to 1.3%, which is averaged out in the structure that is given."]}}